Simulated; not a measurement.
{"formula": "Sr3IrAg", "space_group": "C2/m", "property": "relaxed structure and formation energy", "method": {"name": "r²SCAN", "program": "dft", "known_error": "On alloys and other crystals with few anions or none in our tests, it missed measured formation enthalpies by 0.05 eV per atom and volumes by 1.5% on average. Its competing phases and elements may have used any of our builds. Put on one zero, their energies agreed within 0.13 meV per atom in nine of ten, but about one magnetic run in fifty ended in another state."}, "notes": ["A learned potential took the relaxation's first steps, and DFT finished it. No distortion of lower symmetry was looked for, except any that an order of spins or orbitals brings, so the crystal may be unstable against one.", "The values with spin–orbit coupling rest on a further run, with no atom moved and the spins started along c. All the others leave it out.", "The hull is built from a list of measured and predicted phases of these elements, in the same method. Most of those were relaxed by a learned potential and then loosely by DFT, which in a few left the potential's cell as it was.", "In our tests the cohesive energies of 22 transition metals missed by 0.4 eV per atom on average, and a compound carries its elements' errors in proportion.", "The states at the Fermi level are averaged over about 0.1 eV.", "A label such as Sr1 counts that element's sites, in the structure's order.", "The formation energy is relative to fcc Sr (ferromagnetic in r²SCAN, unlike the real metal; the moments lower that metal by about 8 meV per Sr atom), fcc Ir and fcc Ag.", "Our list of phases has no other structure of this formula, so none was compared.", "r²SCAN can give a metal moments that are too large, or that the real one lacks, and can choose the wrong order."], "caution": "Some of these results are doubtful; see the notes after them.", "values": {"formation_energy_eV_per_atom": -0.218, "energy_above_hull_meV_per_atom": 57, "cohesive_energy_eV_per_atom": 3.29, "band_gap_eV": 0.0, "states_at_fermi_level_per_eV_per_atom": 0.54, "unenhanced_sommerfeld_coefficient_mJ_per_K2_per_mol_of_atoms": 1.26, "density_g_per_cm3": 5.38, "volume_Å3_per_atom": 34.77, "magnetic_order": "ferromagnetic", "kind_of_order_is_decided_in_this_method": false, "net_moment_μB_per_formula_unit": 0.22, "formation_energy_with_spin_orbit_eV_per_atom": -0.212, "band_gap_with_spin_orbit_eV": 0.0, "states_at_fermi_level_with_spin_orbit_per_eV_per_atom": 0.61, "dimensions_of_bonding": 3, "is_polar": false, "nearest_neighbours_Å": {"Ir–Ir": 2.44, "Sr–Ir": 2.91, "Ag–Ag": 2.99, "Sr–Ag": 3.25}, "neighbours": {"Sr1": "4 Ag (2 at 3.25 and 2 at 3.52 Å), 1 Ir at 3.71 Å and 5 Sr (2 at 4.08, 1 at 4.10 and 2 at 4.11 Å)", "Sr2": "3 Ir (1 at 3.06 and 2 at 3.36 Å), 3 Ag (2 at 3.68 and 1 at 4.03 Å) and 6 Sr (2 at 3.82, 2 at 4.11 and 2 at 4.20 Å)", "Sr3": "3 Ir (1 at 2.91 and 2 at 3.25 Å), 1 Ag at 3.31 Å and 5 Sr (1 at 3.76, 2 at 3.82 and 2 at 4.08 Å)", "Ir": "2 Ir at 2.44 Å (133° apart) and 7 Sr at 2.91 to 3.71 Å", "Ag": "1 Ag at 2.99 Å and 7 Sr at 3.25 to 3.68 Å"}, "lowest_mixture_of_other_formulas": [{"formula": "SrAg", "space_group": "Pnma", "share_of_atoms": 0.4, "formation_energy_eV_per_atom": -0.289, "structure_is_from": "the Materials Project"}, {"formula": "SrIr", "space_group": "P6_3/mmc", "share_of_atoms": 0.32, "formation_energy_eV_per_atom": -0.361, "structure_is_by_analogy": true}, {"formula": "Sr6Ir", "space_group": "Pnma", "share_of_atoms": 0.28, "formation_energy_eV_per_atom": -0.158, "structure_is_from": "Alexandria"}], "energy_above_that_mixture_meV_per_atom": 57}, "structure": {"cell": {"a": 17.296, "b": 4.481, "c": 8.974, "beta": 90.53}, "sites": [["Sr", "4i", 0.067, 0, 0.1895], ["Sr", "4i", 0.2335, 0, 0.8046], ["Sr", "4i", 0.3963, 0, 0.4358], ["Ir", "4i", 0.2289, 0, 0.4638], ["Ag", "4i", 0.4221, 0, 0.0713]], "relaxed_in": "r²SCAN", "before_relaxation": {"source": "a calculated one from the Alexandria database", "space_group": "C2/m", "cell": {"a": 17.269, "b": 4.519, "c": 8.977, "beta": 92.16}, "sites": [["Sr", "4i", 0.0639, 0, 0.1934], ["Sr", "4i", 0.2376, 0, 0.8067], ["Sr", "4i", 0.3958, 0, 0.4346], ["Ir", "4i", 0.2282, 0, 0.4643], ["Ag", "4i", 0.417, 0, 0.0695]]}}, "notes_on_the_results": {"notes": ["The magnetic order is undecided, since the lowest states are too close to rank with confidence."]}, "run_times": {"relaxation_and_ground_state": ["The learned potential PET-MAD, first guess at the structure, which DFT may not use (10 atoms): 9 s on 4 vCPUs (AMD EPYC).", "r²SCAN single point, 2 runs (10 atoms): 21 s (144 k-points, light settings) and 29 s (30 k-points, spin-polarised) on 4 vCPUs (AMD EPYC).", "r²SCAN single point, 17 runs (spin-polarised): from 21 s (10 atoms, 150 k-points, light settings) to 6.0 min (40 atoms, 60 k-points, light settings) on 16 vCPUs (AMD EPYC), summing to 21 min.", "r²SCAN relaxation (10 atoms, 128 k-points, spin-polarised, 6 steps): 44 s on 16 vCPUs (AMD EPYC).", "r²SCAN single point with band energies (10 atoms, 320 k-points, bands at 196 k-points, spin-polarised): 60 s on 16 vCPUs (AMD EPYC).", "r²SCAN single point with density of states (10 atoms, 80 k-points, 640-point k-mesh for the density of states, spin-polarised): 37 s on 16 vCPUs (AMD EPYC).", "r²SCAN+SOC single point with density of states (10 atoms, 80 k-points, 640-point k-mesh for the density of states): 2.3 min on 16 vCPUs (AMD EPYC).", "Together these used 6.8 vCPU-hours."]}}